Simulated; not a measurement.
{"formula": "LiCdPaS4", "space_group": "Imma", "property": "orbital make-up of the electronic states", "method": {"name": "r²SCAN, with Löwdin's projections of the states", "program": "our DFT code", "known_error": "In our tests on 61 crystals, our DFT code and VASP agreed within 0.05 eV on a centre and 1 point on a share nine times in ten, but another choice of orbitals often changes a share by 10 to 60% of itself, and typically moves a centre by 0.1 eV, or by 0.3 for an early metal's d and 0.7 for a metal's p."}, "notes": ["Our DFT code projects the states on free atoms' orbitals, made orthogonal by Löwdin's method, and our own script averages over energy, so counts and shares are approximate.", "A shell's centre is the mean energy of the middle 80% of its filled states, over all its element's atoms, and its marks are the means around their 10% and 90% points. Its count includes its share of the bonds, so a formally empty shell has one too.", "In our tests against measurement (in arXiv:1505.05245 and arXiv:2007.11150), r²SCAN put the d states of Zn and Cd 1.6 to 3.2 eV too high.", "In reality the 5f states of Pa are much changed by spin–orbit coupling and by correlation, which are left out, so their figures are only a rough guide.", "The shares of the highest filled and the lowest empty state are means over any states that are degenerate with them. Those within 0.3 eV can differ, since a flatter band nearby can outweigh that state.", "The rest of the states lies in shells that aren't named, such as most elements' outer s, or in no orbital, as between the atoms. Most metals' empty p shells aren't projected on, so their neighbours' counts and shares take in part of that weight.", "The d shell of Pa is wide enough to take in part of the neighbours' states, so its weight in the filled states can be too high.", "The remaining notes are on the crystal's structure and ground state.", "Few compounds of Pa have been made, so a missing competing phase is likelier than usual.", "The gap in r²SCAN is typically 20 to 30% too narrow, by our tests.", "With spin–orbit coupling a gap in r²SCAN is usually too narrow, so it needn't be nearer the real one than the gap without."], "values": {"filled_shells": {"Cd 4d": {"electrons_per_atom": 10.0, "centre_eV": -7.55, "lower_mark_eV": -7.7, "upper_mark_eV": -7.4}, "Pa 6d": {"electrons_per_atom": 2.7, "centre_eV": null, "lower_mark_eV": null, "upper_mark_eV": -1.5}, "Pa 5f": {"electrons_per_atom": 1.7, "centre_eV": -1.33, "lower_mark_eV": -3.6, "upper_mark_eV": -0.6}, "S 3p": {"electrons_per_atom": 4.7, "centre_eV": -1.86, "lower_mark_eV": -3.5, "upper_mark_eV": -0.5}}, "shares_within_0.3_eV_of_the_valence_band_top_percent": {"S 3p": 86, "Pa 5f": 5, "Cd 4d": 4, "Pa 6d": 3, "the rest": 2}, "shares_within_0.3_eV_of_the_conduction_band_bottom_percent": {"Pa 5f": 95, "S 3p": 2, "Pa 6d": 2, "the rest": 2}, "shares_of_the_highest_filled_state_percent": {"S 3p": 81, "Pa 5f": 14, "Cd 4d": 4, "the rest": 1}, "shares_of_the_lowest_empty_state_percent": {"Pa 5f": 95, "S 3p": 1, "the rest": 4}}, "structure": {"cell": {"a": 7.678, "b": 8.134, "c": 10.714}, "sites": [["Li", "4e", 0, 0.25, 0.6498], ["Cd", "4c", 0.25, 0.25, 0.25], ["Pa", "4a", 0, 0, 0], ["S", "8h", 0, 0.0217, 0.243], ["S", "8i", 0.2278, 0.25, 0.9866]], "relaxed_in": "r²SCAN", "starting_structure": "a calculated one from the Alexandria database"}, "ground_state": {"method": "r²SCAN", "program": "our DFT code", "energy_above_hull_meV_per_atom": 31, "magnetic_order": "none"}, "notes_on_the_results": {"notes": ["Part of Pa 6d lies far down, among the s bands, which pull its lower mark down to −11.9 eV, and can pull its centre too, which comes out at −4.44 eV, so neither is given as a value.", "Energies are from the valence-band top, and states are counted down to −12 eV, or −17 for Cd 4d, Pa 6d and S 3p. A shell may have gaps between its marks, so its centre is a mean and needn't be a level. Weight in a distant band can pull a mark far out, and the centre too."]}, "run_times": {"this_property": ["Our DFT code, r²SCAN single point with density of states (14 atoms, 4×4×4 k-mesh, 9×9×9 k-mesh for the density of states): 28 s on 16 vCPUs (Intel Xeon)."]}}